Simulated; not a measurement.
{"formula": "KLiBaZnF6", "space_group": "F-43m", "property": "relaxed structure and formation energy", "method": {"name": "r²SCAN", "program": "dft", "known_error": "On oxides and halides in our tests, it missed measured formation enthalpies by 0.07 eV per atom and volumes by 1% on average. Its competing phases and elements may have used any of our builds. Put on one zero, their energies agreed within 0.13 meV per atom in nine of ten, but about one magnetic run in fifty ended in another state."}, "notes": ["A learned potential took the relaxation's first steps, and DFT finished it. No distortion of lower symmetry was looked for, except any that an order of spins or orbitals brings, so the crystal may be unstable against one.", "The hull is built from a list of measured and predicted phases of these elements, in the same method. Most of those were relaxed by a learned potential and then loosely by DFT, which in a few left the potential's cell as it was.", "The relaxed crystal is itself among the listed phases, one from the Materials Project.", "The gap of a halide in r²SCAN is typically 25 to 35% too narrow, by our tests."], "caution": "Some of these results are doubtful; see the notes after them.", "values": {"formation_energy_eV_per_atom": -3.317, "energy_above_hull_meV_per_atom": 0, "cohesive_energy_eV_per_atom": 4.44, "band_gap_eV": 6.67, "gap_is_direct": true, "least_direct_gap_eV": 6.67, "density_g_per_cm3": 4.62, "volume_Å3_per_atom": 13.02, "magnetic_order": "none", "dimensions_of_bonding": 3, "is_polar": false, "nearest_neighbours_Å": {"Li–F": 2.01, "Zn–F": 2.01, "Ba–F": 2.84, "K–F": 2.84}, "neighbours": {"K": "12 F at 2.84 Å [KF₁₂ cuboctahedron]", "Li": "6 F at 2.01 Å [LiF₆ octahedron]", "Ba": "12 F at 2.84 Å [BaF₁₂ cuboctahedron]", "Zn": "6 F at 2.01 Å [ZnF₆ octahedron]", "F": "1 Li at 2.01 Å, 1 Zn at 2.01 Å, 2 Ba at 2.84 Å and 2 K at 2.84 Å"}, "shortest_distances_of_other_pairs_Å": {"K–Li": 3.48, "K–Zn": 3.48, "Li–Ba": 3.48, "Ba–Zn": 3.48}, "lowest_mixture_of_other_formulas": [{"formula": "LiBaF3", "space_group": "Pm-3m", "share_of_atoms": 0.5, "formation_energy_eV_per_atom": -3.796, "structure_is_from": "the Materials Project"}, {"formula": "KZnF3", "space_group": "Pm-3m", "share_of_atoms": 0.5, "formation_energy_eV_per_atom": -2.836, "structure_is_from": "the Materials Project"}], "energy_above_that_mixture_meV_per_atom": -1}, "structure": {"cell": {"a": 8.047}, "sites": [["K", "4a", 0, 0, 0], ["Li", "4c", 0.25, 0.25, 0.25], ["Ba", "4b", 0.5, 0.5, 0.5], ["Zn", "4d", 0.75, 0.75, 0.75], ["F", "24g", 0.4997, 0.25, 0.25]], "relaxed_in": "r²SCAN", "before_relaxation": {"source": "a calculated one from the Materials Project", "space_group": "F-43m", "cell": {"a": 8.212}, "sites": [["K", "4a", 0, 0, 0], ["Li", "4c", 0.25, 0.25, 0.25], ["Ba", "4b", 0.5, 0.5, 0.5], ["Zn", "4d", 0.75, 0.75, 0.75], ["F", "24g", 0.5003, 0.25, 0.25]]}}, "notes_on_the_results": {"notes": ["Through its 6 F, Li shares faces with 4 Ba, and corners with 6 Zn. Through its 12 F, Ba shares faces with 4 Li and 4 Zn, and corners with 12 Ba. Through its 6 F, Zn shares faces with 4 Ba, and corners with 6 Li. That count leaves out K.", "The formation energy is relative to bcc K, bcc Li, bcc Ba, hcp Zn and F₂ molecules.", "Learned potentials relaxed some other structures of this formula and put them higher, and DFT didn't calculate them, so one may still be lower. The nearest is in space group R3m, and is estimated to lie about 5 meV per atom higher.", "No moments survive from a start with parallel spins.", "The band gap is direct, at Γ."]}, "run_times": {"relaxation_and_ground_state": ["r²SCAN single point, 2 runs (10 atoms): 5 s (4×4×4 k-mesh, spin-polarised) and 6 s (7×7×7 k-mesh) on 4 vCPUs.", "r²SCAN relaxation (10 atoms, 4×4×4 k-mesh, 3 steps): 6 s on 4 vCPUs (Intel Xeon 6975P-C).", "r²SCAN single point with band energies, 2 runs (10 atoms, 4×4×4 k-mesh): 5 s (bands at 2 k-points) and 26 s (bands at 32 k-points) on 4 vCPUs.", "Together these used 3.2 vCPU-minutes."]}}